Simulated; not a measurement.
{"formula": "BaO", "space_group": "Fm-3m", "property": "point defect", "of": {"defect": "Y on Ba's site"}, "method": {"name": "r²SCAN supercell at one k-point, searched from several starting structures in PBEsol, relaxed in VASP, given its energies by single points in our DFT code, corrected for its size, and set against HSE06's band edges", "program": "VASP 6.6.1 for the supercells' structures, with our DFT code for their energies, our DFT code for the band edges and the permittivity, and pydefect 0.10.1 for the correction", "known_error": "Twenty donors' levels were 0.15 eV from measured ones on average, but the seven deeper than 0.1 eV were 0.4 off and the worst 1.4; formation energies were 0.5 eV off for Schottky and Frenkel pairs, nearly all in halides, and a like calculation of neutral oxygen vacancies was 0.8 eV off. All those tests but the oxygen vacancies' had VASP's energies for the supercells, and not our DFT code's. The cells weren't relaxed again in our DFT code, which would usually change the energies only slightly."}, "notes": ["Charges from +1 to −1 were calculated, in a supercell of 54 atoms whose images lie 11.8 Å apart. There, at one mean-value k-point, away from Γ, VASP relaxed seven defect structures with PBEsol, and then, with r²SCAN, the best at each charge that the defect held. A relaxation stops, often at its first step in the second functional, once it is predicted to gain under 4 meV more in the first or 8 meV in the second, and that gain is counted. One that runs out of steps may have up to 50 meV left. The size correction (after Kumagai and Oba) uses a static permittivity of 59.", "Places off the site weren't searched at a charge of +1, and so small an ion may lie lower at one. Only the nearest neighbours are listed, so longer bonds may be left out. HSE06 often makes so wide a gap too narrow, by a few tenths of an eV or, in the widest, by over 2 eV, so levels may lie further from one edge or both than is given, and one just inside the true gap may be missed. The edges' error also passes into the formation energies of charged states, and of those with a shallow or localised carrier.", "The remaining notes are on the crystal's structure and ground state.", "The gap in r²SCAN is typically 20 to 30% too narrow, by our tests."], "caution": "Some of these results are doubtful; see the notes after them.", "values": {"host_band_gap_eV": 3.32, "stable_charges": [1, 0], "further_charges_may_be_stable": true, "transition_levels": [{"charges": "+1/0", "above_valence_band_eV": 3.32, "below_conduction_band_eV": 0.0, "kind": "shallow donor"}], "formation_energy_with_fermi_level_at_valence_band_top_eV": {"+1": -2.74, "0": 0.58}, "formation_energy_with_fermi_level_in_mid_gap_eV": -1.08, "growth_for_these_energies": {"favours_the_defect": "most", "chemical_potentials_from_elements_at_0_K_eV": {"Y": -1.6, "Ba": -0.06}, "in_equilibrium_with": ["solid Ba₂O from our own calculations", "solid BaY₂O₄ from the Materials Project"]}}, "structure": {"cell": {"a": 5.544}, "sites": [["Ba", "4a", 0, 0, 0], ["O", "4b", 0.5, 0.5, 0.5]], "relaxed_in": "r²SCAN", "starting_structure": "a measured one from the Crystallography Open Database"}, "ground_state": {"method": "r²SCAN", "program": "our DFT code", "energy_above_hull_meV_per_atom": 0, "magnetic_order": "none"}, "notes_on_the_results": {"notes": ["Aligned by the mean electrostatic potential, HSE06's valence-band top lies 0.71 eV below r²SCAN's, and its conduction-band bottom 0.29 eV above r²SCAN's, whose gap is 2.32 eV with the supercell's settings. Unless it is said below, a deep level stays put while those edges move, so its depth changes by that edge's shift.", "The formation energies and levels are from single points in our DFT code with r²SCAN, at the same k-point, on the structures that VASP relaxed: the perfect cell's and the defect's at a charge of +1. The elements' energies are our DFT code's too, as the chemical potentials are. The structures, the spins, the orbitals that decide which states count and the band masses are VASP's. So are r²SCAN's own gap and band edges above.", "The level (+1/0) is shallow: no deeper state of its electron was found by a search that began in PBEsol, and a hydrogen-like model with a calculated band mass of 0.47 free-electron masses binds it by under 0.01 eV.", "At a charge of +1, it has 6 O at 2.39 Å, where Ba had 6 O at 2.77 Å.", "At a charge of −1 the extra electrons spread widely from each of the search's usual starting structures that settled in PBEsol, whose conduction band lies too low. So three distorted starting structures were relaxed again at a k-point where that band lies 0.32 eV higher. None gave a settled structure with those electrons localised in the gap. A DX centre isn't ruled out.", "O₂ is taken as no richer than at 1000 K and 1 bar, and all else is at 0 K. With the Fermi level less than 2.74 eV above the valence-band top its energy is below zero, so it would form until it had pushed the Fermi level back."]}, "run_times": {"this_property": ["Our DFT code, r²SCAN single point, 3 runs: from 3 s (2 atoms, 6×6×6 k-mesh) to 27 s (54 atoms, 1 k-point, charged cell) on 4 vCPUs (Intel Xeon), summing to 36 s.", "Our DFT code, HSE06 single point (2 atoms, 6×6×6 k-mesh): 3 s on 16 vCPUs (AMD EPYC).", "Our DFT code, r²SCAN single point with band energies (2 atoms, 432 k-points, bands at 4 k-points): 3 s on 4 vCPUs (Intel Xeon).", "Our DFT code, r²SCAN DFPT Γ-point phonons, permittivity and Born charges with their ground state (2 atoms, 7×7×7 k-mesh, further k-points of its own for the field's response): 7 s on 4 vCPUs (Intel Xeon).", "pydefect, finite-size charge corrections, 6 runs: 2 s each on 4 vCPUs (AMD EPYC), summing to 12 s.", "Its runs, timed or not, include those on the perfect crystal, and any on an element, but not those behind its hull of competing phases."]}}